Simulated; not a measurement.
{"material": "amorphous P₀.₇Ga₀.₃O₁.₈₉N₀.₂₁ on 4H-SiC", "family": "amorphous insulators on GaN and silicon carbide", "design": {"channel": "4H-SiC", "host": "P", "guest": "Ga", "share": 0.3, "nitrogen": 0.1}, "what": "one periodic stack of amorphous P₀.₇Ga₀.₃O₁.₈₉N₀.₂₁ and 4H-SiC(0001), with two interfaces", "formula": "Ga10C120H24N8O75P24Si120", "method": "Quenched from the melt with the learned potential PET-MAD, and partly relaxed in r²SCAN with the channel's inner planes held. The barriers use this stack's line-up, HSE06 edges for the channel, and dielectric-dependent PBE0 edges for the vibrating glass. The channel is two mirrored halves, whose backs are capped with hydrogen and face each other across a gap.", "check_against_measurements": {"summary": "Barriers for holes were compared with 18 photoemission values from three groups, mostly of simple oxides on GaN. A change of insulator within one group's values was 0.63 eV off, against 1.03 eV for predicting no change, but among the metal oxides alone it was hardly better than predicting no change. Barriers for electrons failed the same check (1.6 eV off, no better than no change), and oxynitrides, the interface's own dipole and the other properties are unchecked.", "properties": {"barrier for holes": {"bar": "missed, with an error in a change of 0.63 eV, where 0.5 was allowed and predicting no change gives 1.03", "least_change_taken_as_resolved": "0.65 eV"}}, "failed": {"barrier for electrons": "an error in a change of 1.63 eV, against a bar of 0.50 and 1.60 for predicting no change"}}, "known_limit": "Against 12 measured cases on GaN and SiC, ten of this method's conduction edges were within about 0.8 eV, as often high as low. MgO's was about 3 eV too low, and that of an oxide of Al and Ti 1.5 eV too high. So a change in the barrier for electrons between insulators was no better than predicting none.", "caveats": ["By our own rule, a cell is partly crystallised if its cations' strongest Bragg peak is over half a perfect crystal's. Glassy ones have 0.15 to 0.4 of it, and some lie between.", "The hybrid's gaps of these glasses can miss those of real films by about 2 eV either way. Silica's is 9.9 eV against a measured 8.9 (Afanas'ev and Stesmans, 2000), and MgO's barriers on GaN are 2.3 eV for holes and 0.1 for electrons, against a measured 1.2 and 2.8 (Supardan and colleagues, 2019)."], "quench_ps": 13.8, "partly_crystallised": false, "strongest_bragg_peak_of_the_cations": 0.272, "barriers_ev": {"electrons": 3.09, "holes": 1.715}, "r2scan_gap_at_one_k_point_ev": 0.298, "largest_force_left_ev_angstrom": 3.205, "structure_from_learned_potential": {"lattice_angstrom": [[9.228, 5.328, 0.0], [-9.228, 5.328, 0.0], [0.0, 0.0, 47.306]], "sites_fractional": [["Si", 0.9981, 0.5015, 0.5714], ["Si", 0.1659, 0.8358, 0.5777], ["Si", 0.0008, 0.006, 0.5789], ["Si", 0.169, 0.3343, 0.5776], ["Si", 0.3301, 0.6633, 0.58], ["Si", 0.3325, 0.1637, 0.5807], ["Si", 0.5014, 0.5014, 0.5807], ["Si", 0.6675, 0.8369, 0.5816], ["Si", 0.4915, 0.9958, 0.58], ["Si", 0.6688, 0.3333, 0.5807], ["Si", 0.8319, 0.6657, 0.5805], ["Si", 0.8336, 0.1663, 0.5781], ["C", 0.1655, 0.6683, 0.5654], ["C", 0.3319, 0.9994, 0.5645], ["C", 0.1684, 0.168, 0.5656], ["C", 0.3339, 0.4998, 0.5661], ["C", 0.4982, 0.8323, 0.5674], ["C", 0.5006, 0.3327, 0.5675], ["C", 0.6672, 0.6696, 0.5671], ["C", 0.8329, 0.0005, 0.5657], ["C", 0.6639, 0.1631, 0.5677], ["C", 0.8312, 0.5001, 0.5649], ["C", 0.9981, 0.8358, 0.5672], ["C", 0.0003, 0.3346, 0.5652], ["Si", 0.1672, 0.6677, 0.5251], ["Si", 0.3335, 0.0004, 0.5256], ["Si", 0.1676, 0.1667, 0.5259], ["Si", 0.3343, 0.4999, 0.5262], ["Si", 0.5001, 0.8332, 0.5268], ["Si", 0.4998, 0.3331, 0.527], ["Si", 0.6666, 0.6675, 0.5269], ["Si", 0.8326, 0.9992, 0.526], ["Si", 0.6652, 0.1653, 0.5266], ["Si", 0.8321, 0.5, 0.5251], ["Si", 0.9993, 0.8344, 0.5264], ["Si", 1.0, 0.3331, 0.5248], ["C", 0.1667, 0.5, 0.5129], ["C", 0.3333, 0.8333, 0.5129], ["C", 0.1667, 1.0, 0.5129], ["C", 0.3333, 0.3333, 0.5129], ["C", 0.5, 0.6667, 0.5129], ["C", 0.5, 0.1667, 0.5129], ["C", 0.6667, 0.5, 0.5129], ["C", 0.8333, 0.8333, 0.5129], ["C", 0.6667, 1.0, 0.5129], ["C", 0.8333, 0.3333, 0.5129], ["C", 0.0, 0.6667, 0.5129], ["C", 0.0, 0.1667, 0.5129], ["Si", 0.1667, 0.5, 0.4728], ["Si", 0.3333, 0.8333, 0.4728], ["Si", 0.1667, 1.0, 0.4728], ["Si", 0.3333, 0.3333, 0.4728], ["Si", 0.5, 0.6667, 0.4728], ["Si", 0.5, 0.1667, 0.4728], ["Si", 0.6667, 0.5, 0.4728], ["Si", 0.8333, 0.8333, 0.4728], ["Si", 0.6667, 1.0, 0.4728], ["Si", 0.8333, 0.3333, 0.4728], ["Si", 0.0, 0.6667, 0.4728], ["Si", 0.0, 0.1667, 0.4728], ["C", 0.1667, 0.6667, 0.4595], ["C", 0.3333, 0.0, 0.4595], ["C", 0.1667, 0.1667, 0.4595], ["C", 0.3333, 0.5, 0.4595], ["C", 0.5, 0.8333, 0.4595], ["C", 0.5, 0.3333, 0.4595], ["C", 0.6667, 0.6667, 0.4595], ["C", 0.8333, 0.0, 0.4595], ["C", 0.6667, 0.1667, 0.4595], ["C", 0.8333, 0.5, 0.4595], ["C", 0.0, 0.8333, 0.4595], ["C", 0.0, 0.3333, 0.4595], ["Si", 0.1667, 0.6667, 0.4196], ["Si", 0.3333, 0.0, 0.4196], ["Si", 0.1667, 0.1667, 0.4196], ["Si", 0.3333, 0.5, 0.4196], ["Si", 0.5, 0.8333, 0.4196], ["Si", 0.5, 0.3333, 0.4196], ["Si", 0.6667, 0.6667, 0.4196], ["Si", 0.8333, 0.0, 0.4196], ["Si", 0.6667, 0.1667, 0.4196], ["Si", 0.8333, 0.5, 0.4196], ["Si", 0.0, 0.8333, 0.4196], ["Si", 0.0, 0.3333, 0.4196], ["C", 1.0, 0.5, 0.4064], ["C", 0.1667, 0.8333, 0.4064], ["C", 0.0, 0.0, 0.4064], ["C", 0.1667, 0.3333, 0.4064], ["C", 0.3333, 0.6667, 0.4064], ["C", 0.3333, 0.1667, 0.4064], ["C", 0.5, 0.5, 0.4064], ["C", 0.6667, 0.8333, 0.4064], ["C", 0.5, 1.0, 0.4064], ["C", 0.6667, 0.3333, 0.4064], ["C", 0.8333, 0.6667, 0.4064], ["C", 0.8333, 0.1667, 0.4064], ["Si", 1.0, 0.5, 0.3664], ["Si", 0.1667, 0.8333, 0.3664], ["Si", 0.0, 0.0, 0.3664], ["Si", 0.1667, 0.3333, 0.3664], ["Si", 0.3333, 0.6667, 0.3664], ["Si", 0.3333, 0.1667, 0.3664], ["Si", 0.5, 0.5, 0.3664], ["Si", 0.6667, 0.8333, 0.3664], ["Si", 0.5, 1.0, 0.3664], ["Si", 0.6667, 0.3333, 0.3664], ["Si", 0.8333, 0.6667, 0.3664], ["Si", 0.8333, 0.1667, 0.3664], ["C", 0.1667, 0.6667, 0.3531], ["C", 0.3333, 0.0, 0.3531], ["C", 0.1667, 0.1667, 0.3531], ["C", 0.3333, 0.5, 0.3531], ["C", 0.5, 0.8333, 0.3531], ["C", 0.5, 0.3333, 0.3531], ["C", 0.6667, 0.6667, 0.3531], ["C", 0.8333, 0.0, 0.3531], ["C", 0.6667, 0.1667, 0.3531], ["C", 0.8333, 0.5, 0.3531], ["C", 0.0, 0.8333, 0.3531], ["C", 0.0, 0.3333, 0.3531], ["H", 0.1667, 0.6667, 0.3304], ["H", 0.3333, 0.0, 0.3304], ["H", 0.1667, 0.1667, 0.3304], ["H", 0.3333, 0.5, 0.3304], ["H", 0.5, 0.8333, 0.3304], ["H", 0.5, 0.3333, 0.3304], ["H", 0.6667, 0.6667, 0.3304], ["H", 0.8333, 0.0, 0.3304], ["H", 0.6667, 0.1667, 0.3304], ["H", 0.8333, 0.5, 0.3304], ["H", 0.0, 0.8333, 0.3304], ["H", 0.0, 0.3333, 0.3304], ["Si", 0.9952, 0.505, 0.0007], ["Si", 0.1652, 0.837, 0.9985], ["Si", 0.0, 0.0021, 0.998], ["Si", 0.1736, 0.3421, 0.9967], ["Si", 0.3292, 0.6671, 0.0016], ["Si", 0.3319, 0.1701, 0.9976], ["Si", 0.4998, 0.5011, 0.0024], ["Si", 0.6637, 0.8306, 0.0002], ["Si", 0.4976, 0.0008, 0.9997], ["Si", 0.6696, 0.3366, 0.0003], ["Si", 0.8292, 0.6681, 0.9991], ["Si", 0.8322, 0.1658, 0.9987], ["C", 0.163, 0.6697, 0.0136], ["C", 0.3321, 0.0038, 0.0125], ["C", 0.167, 0.1716, 0.0118], ["C", 0.3334, 0.5029, 0.0145], ["C", 0.4985, 0.834, 0.0136], ["C", 0.4993, 0.3314, 0.013], ["C", 0.6665, 0.6687, 0.0141], ["C", 0.8321, 0.9993, 0.0127], ["C", 0.6668, 0.1689, 0.0131], ["C", 0.8307, 0.5031, 0.0146], ["C", 0.9974, 0.8342, 0.0126], ["C", 0.0011, 0.337, 0.011], ["Si", 0.1656, 0.6675, 0.0532], ["Si", 0.3328, 0.001, 0.0525], ["Si", 0.1668, 0.1678, 0.052], ["Si", 0.3328, 0.5, 0.0535], ["Si", 0.5, 0.8335, 0.0532], ["Si", 0.4993, 0.3317, 0.053], ["Si", 0.6674, 0.6677, 0.0535], ["Si", 0.8334, 0.9998, 0.0526], ["Si", 0.6668, 0.1672, 0.0529], ["Si", 0.8329, 0.5008, 0.0536], ["Si", 0.9995, 0.8335, 0.0524], ["Si", 0.0006, 0.3337, 0.0521], ["C", 0.1667, 0.5, 0.0664], ["C", 0.3333, 0.8333, 0.0664], ["C", 0.1667, 1.0, 0.0664], ["C", 0.3333, 0.3333, 0.0664], ["C", 0.5, 0.6667, 0.0664], ["C", 0.5, 0.1667, 0.0664], ["C", 0.6667, 0.5, 0.0664], ["C", 0.8333, 0.8333, 0.0664], ["C", 0.6667, 1.0, 0.0664], ["C", 0.8333, 0.3333, 0.0664], ["C", 0.0, 0.6667, 0.0664], ["C", 0.0, 0.1667, 0.0664], ["Si", 0.1667, 0.5, 0.1064], ["Si", 0.3333, 0.8333, 0.1064], ["Si", 0.1667, 1.0, 0.1064], ["Si", 0.3333, 0.3333, 0.1064], ["Si", 0.5, 0.6667, 0.1064], ["Si", 0.5, 0.1667, 0.1064], ["Si", 0.6667, 0.5, 0.1064], ["Si", 0.8333, 0.8333, 0.1064], ["Si", 0.6667, 1.0, 0.1064], ["Si", 0.8333, 0.3333, 0.1064], ["Si", 0.0, 0.6667, 0.1064], ["Si", 0.0, 0.1667, 0.1064], ["C", 0.1667, 0.6667, 0.1198], ["C", 0.3333, 0.0, 0.1198], ["C", 0.1667, 0.1667, 0.1198], ["C", 0.3333, 0.5, 0.1198], ["C", 0.5, 0.8333, 0.1198], ["C", 0.5, 0.3333, 0.1198], ["C", 0.6667, 0.6667, 0.1198], ["C", 0.8333, 0.0, 0.1198], ["C", 0.6667, 0.1667, 0.1198], ["C", 0.8333, 0.5, 0.1198], ["C", 0.0, 0.8333, 0.1198], ["C", 0.0, 0.3333, 0.1198], ["Si", 0.1667, 0.6667, 0.1597], ["Si", 0.3333, 0.0, 0.1597], ["Si", 0.1667, 0.1667, 0.1597], ["Si", 0.3333, 0.5, 0.1597], ["Si", 0.5, 0.8333, 0.1597], ["Si", 0.5, 0.3333, 0.1597], ["Si", 0.6667, 0.6667, 0.1597], ["Si", 0.8333, 0.0, 0.1597], ["Si", 0.6667, 0.1667, 0.1597], ["Si", 0.8333, 0.5, 0.1597], ["Si", 0.0, 0.8333, 0.1597], ["Si", 0.0, 0.3333, 0.1597], ["C", 1.0, 0.5, 0.1729], ["C", 0.1667, 0.8333, 0.1729], ["C", 0.0, 0.0, 0.1729], ["C", 0.1667, 0.3333, 0.1729], ["C", 0.3333, 0.6667, 0.1729], ["C", 0.3333, 0.1667, 0.1729], ["C", 0.5, 0.5, 0.1729], ["C", 0.6667, 0.8333, 0.1729], ["C", 0.5, 1.0, 0.1729], ["C", 0.6667, 0.3333, 0.1729], ["C", 0.8333, 0.6667, 0.1729], ["C", 0.8333, 0.1667, 0.1729], ["Si", 1.0, 0.5, 0.2129], ["Si", 0.1667, 0.8333, 0.2129], ["Si", 0.0, 0.0, 0.2129], ["Si", 0.1667, 0.3333, 0.2129], ["Si", 0.3333, 0.6667, 0.2129], ["Si", 0.3333, 0.1667, 0.2129], ["Si", 0.5, 0.5, 0.2129], ["Si", 0.6667, 0.8333, 0.2129], ["Si", 0.5, 1.0, 0.2129], ["Si", 0.6667, 0.3333, 0.2129], ["Si", 0.8333, 0.6667, 0.2129], ["Si", 0.8333, 0.1667, 0.2129], ["C", 0.1667, 0.6667, 0.2262], ["C", 0.3333, 0.0, 0.2262], ["C", 0.1667, 0.1667, 0.2262], ["C", 0.3333, 0.5, 0.2262], ["C", 0.5, 0.8333, 0.2262], ["C", 0.5, 0.3333, 0.2262], ["C", 0.6667, 0.6667, 0.2262], ["C", 0.8333, 0.0, 0.2262], ["C", 0.6667, 0.1667, 0.2262], ["C", 0.8333, 0.5, 0.2262], ["C", 0.0, 0.8333, 0.2262], ["C", 0.0, 0.3333, 0.2262], ["H", 0.1667, 0.6667, 0.2488], ["H", 0.3333, 0.0, 0.2488], ["H", 0.1667, 0.1667, 0.2488], ["H", 0.3333, 0.5, 0.2488], ["H", 0.5, 0.8333, 0.2488], ["H", 0.5, 0.3333, 0.2488], ["H", 0.6667, 0.6667, 0.2488], ["H", 0.8333, 0.0, 0.2488], ["H", 0.6667, 0.1667, 0.2488], ["H", 0.8333, 0.5, 0.2488], ["H", 0.0, 0.8333, 0.2488], ["H", 0.0, 0.3333, 0.2488], ["O", 0.9638, 0.4509, 0.804], ["P", 0.3127, 0.9909, 0.6253], ["P", 0.3727, 0.5811, 0.7918], ["O", 0.4359, 0.3367, 0.8651], ["P", 0.8435, 0.1281, 0.676], ["O", 0.4524, 0.9853, 0.615], ["O", 0.7278, 0.2493, 0.7378], ["O", 0.3527, 0.947, 0.8901], ["O", 0.4317, 0.5636, 0.8774], ["O", 0.1003, 0.2523, 0.8017], ["O", 0.1432, 0.3128, 0.6124], ["P", 0.9379, 0.6002, 0.694], ["O", 0.0789, 0.7686, 0.8784], ["O", 0.4232, 0.1362, 0.7084], ["P", 0.2653, 0.0465, 0.8255], ["Ga", 0.1591, 0.9937, 0.9458], ["P", 0.9165, 0.4492, 0.8955], ["O", 0.5688, 0.4221, 0.6572], ["O", 0.2896, 0.9578, 0.7491], ["P", 0.5086, 0.8004, 0.8345], ["O", 0.1615, 0.9275, 0.806], ["O", 0.8427, 0.2794, 0.9087], ["O", 0.2086, 0.6859, 0.6635], ["O", 0.3246, 0.1747, 0.9622], ["N", 0.3612, 0.4898, 0.6613], ["P", 0.6565, 0.8364, 0.6506], ["O", 0.8385, 0.6509, 0.6137], ["O", 0.3048, 0.6589, 0.9677], ["O", 0.5801, 0.221, 0.9063], ["O", 0.0267, 0.4174, 0.7551], ["O", 0.1445, 0.5259, 0.9258], ["O", 0.6806, 0.599, 0.8696], ["O", 0.3695, 0.4272, 0.7923], ["P", 0.5666, 0.0766, 0.8119], ["O", 0.0098, 0.002, 0.964], ["N", 0.7816, 0.9653, 0.6673], ["O", 0.1553, 0.9939, 0.908], ["O", 0.2671, 0.3185, 0.9037], ["O", 0.1817, 0.8464, 0.6125], ["O", 0.5081, 0.8258, 0.6551], ["P", 0.6784, 0.161, 0.9016], ["O", 0.6868, 0.1323, 0.8686], ["O", 0.5283, 0.9939, 0.7345], ["Ga", 0.0946, 0.3884, 0.8251], ["Ga", 0.6167, 0.6363, 0.9403], ["N", 0.6524, 0.6871, 0.6546], ["O", 0.6834, 0.2367, 0.8236], ["O", 0.7747, 0.2132, 0.6679], ["P", 0.2388, 0.2634, 0.7899], ["O", 0.0101, 0.2007, 0.6566], ["N", 0.8061, 0.642, 0.9624], ["O", 0.4016, 0.5725, 0.9312], ["P", 0.0018, 0.5168, 0.775], ["O", 0.6554, 0.8192, 0.9649], ["O", 0.9604, 0.7931, 0.7541], ["P", 0.2017, 0.9115, 0.8862], ["N", 0.3163, 0.1315, 0.616], ["N", 0.7824, 0.4066, 0.8694], ["O", 0.84, 0.5067, 0.9206], ["O", 0.3701, 0.768, 0.8465], ["P", 0.8294, 0.6426, 0.7495], ["O", 0.9273, 0.2949, 0.8475], ["Ga", 0.7397, 0.4934, 0.638], ["P", 0.2253, 0.816, 0.6784], ["N", 0.5983, 0.9556, 0.8187], ["O", 0.8181, 0.1458, 0.965], ["O", 0.967, 0.5173, 0.9661], ["O", 0.284, 0.9538, 0.6582], ["O", 0.2375, 0.5521, 0.8082], ["O", 0.1679, 0.8482, 0.9647], ["O", 0.572, 0.1193, 0.7801], ["P", 0.3933, 0.0076, 0.7247], ["O", 0.7007, 0.3439, 0.6137], ["O", 0.2171, 0.0253, 0.8557], ["O", 0.0712, 0.7703, 0.6905], ["O", 0.2283, 0.1908, 0.7632], ["O", 0.3955, 0.6458, 0.7639], ["O", 0.296, 0.1966, 0.8151], ["P", 0.6002, 0.6747, 0.8786], ["O", 0.5023, 0.5068, 0.6143], ["O", 0.558, 0.4524, 0.9209], ["O", 0.9931, 0.5055, 0.7056], ["O", 0.002, 0.04, 0.6141], ["Ga", 0.6078, 0.4048, 0.8864], ["O", 0.6812, 0.8675, 0.6153], ["P", 0.3302, 0.387, 0.875], ["O", 0.5087, 0.4966, 0.9689], ["Ga", 0.6568, 0.9869, 0.9507], ["O", 0.871, 0.1802, 0.6125], ["O", 0.8351, 0.617, 0.7146], ["O", 0.5044, 0.6801, 0.8133], ["Ga", 0.3684, 0.3599, 0.939], ["O", 0.3004, 0.6478, 0.6126], ["P", 0.8276, 0.5102, 0.9532], ["P", 0.5133, 0.5274, 0.6505], ["O", 0.7593, 0.0508, 0.7615], ["O", 0.3289, 0.8641, 0.7033], ["O", 0.6524, 0.7494, 0.9073], ["Ga", 0.1342, 0.8476, 0.7709], ["O", 0.1257, 0.6727, 0.7732], ["O", 0.7, 0.3601, 0.965], ["O", 0.9177, 0.173, 0.7054], ["O", 0.8806, 0.5573, 0.6648], ["Ga", 0.9153, 0.322, 0.7245], ["P", 0.0066, 0.1804, 0.6253], ["P", 0.6629, 0.1035, 0.7534], ["O", 0.6841, 0.6154, 0.756], ["Ga", 0.345, 0.6423, 0.65], ["O", 0.6227, 0.7986, 0.8573], ["P", 0.2551, 0.5307, 0.9449], ["P", 0.7794, 0.278, 0.8511], ["N", 0.2101, 0.3755, 0.9616], ["O", 0.8631, 0.5241, 0.7626], ["O", 0.5038, 0.9944, 0.9661], ["O", 0.4202, 0.0583, 0.8233], ["O", 0.6477, 0.0182, 0.9137], ["O", 0.2139, 0.3661, 0.8544]]}, "structure_after_r2scan": {"lattice_angstrom": [[9.228, 5.328, 0.0], [-9.228, 5.328, 0.0], [0.0, 0.0, 47.306]], "sites_fractional": [["Si", 0.9988, 0.5007, 0.5718], ["Si", 0.1659, 0.8337, 0.5778], ["Si", 0.0007, 0.0041, 0.5787], ["Si", 0.17, 0.3335, 0.5776], ["Si", 0.3309, 0.6618, 0.58], ["Si", 0.3331, 0.1629, 0.581], ["Si", 0.5026, 0.4993, 0.5808], ["Si", 0.6676, 0.8353, 0.5813], ["Si", 0.4922, 0.9953, 0.5801], ["Si", 0.6716, 0.3342, 0.5815], ["Si", 0.8337, 0.6647, 0.5808], ["Si", 0.8337, 0.1653, 0.5784], ["C", 0.1665, 0.6672, 0.5654], ["C", 0.3323, 0.9984, 0.5647], ["C", 0.1688, 0.167, 0.5656], ["C", 0.3354, 0.4988, 0.5662], ["C", 0.4986, 0.8317, 0.5675], ["C", 0.5019, 0.3315, 0.5677], ["C", 0.668, 0.6682, 0.5674], ["C", 0.8328, 0.9997, 0.5656], ["C", 0.6645, 0.1631, 0.5681], ["C", 0.8324, 0.4996, 0.565], ["C", 0.9989, 0.8348, 0.5672], ["C", 0.0008, 0.3338, 0.5653], ["Si", 0.1671, 0.6674, 0.5252], ["Si", 0.3335, 0.0003, 0.5258], ["Si", 0.1681, 0.1667, 0.526], ["Si", 0.3345, 0.4997, 0.5263], ["Si", 0.5, 0.8329, 0.527], ["Si", 0.5001, 0.3325, 0.5273], ["Si", 0.6669, 0.6673, 0.5271], ["Si", 0.8325, 0.999, 0.5261], ["Si", 0.6653, 0.1652, 0.5269], ["Si", 0.8322, 0.4999, 0.5253], ["Si", 0.9993, 0.8341, 0.5265], ["Si", 1.0, 0.333, 0.525], ["C", 0.1667, 0.5, 0.5129], ["C", 0.3333, 0.8333, 0.5129], ["C", 0.1667, 1.0, 0.5129], ["C", 0.3333, 0.3333, 0.5129], ["C", 0.5, 0.6667, 0.5129], ["C", 0.5, 0.1667, 0.5129], ["C", 0.6667, 0.5, 0.5129], ["C", 0.8333, 0.8333, 0.5129], ["C", 0.6667, 1.0, 0.5129], ["C", 0.8333, 0.3333, 0.5129], ["C", 0.0, 0.6667, 0.5129], ["C", 0.0, 0.1667, 0.5129], ["Si", 0.1667, 0.5, 0.4728], ["Si", 0.3333, 0.8333, 0.4728], ["Si", 0.1667, 1.0, 0.4728], ["Si", 0.3333, 0.3333, 0.4728], ["Si", 0.5, 0.6667, 0.4728], ["Si", 0.5, 0.1667, 0.4728], ["Si", 0.6667, 0.5, 0.4728], ["Si", 0.8333, 0.8333, 0.4728], ["Si", 0.6667, 1.0, 0.4728], ["Si", 0.8333, 0.3333, 0.4728], ["Si", 0.0, 0.6667, 0.4728], ["Si", 0.0, 0.1667, 0.4728], ["C", 0.1667, 0.6667, 0.4595], ["C", 0.3333, 0.0, 0.4595], ["C", 0.1667, 0.1667, 0.4595], ["C", 0.3333, 0.5, 0.4595], ["C", 0.5, 0.8333, 0.4595], ["C", 0.5, 0.3333, 0.4595], ["C", 0.6667, 0.6667, 0.4595], ["C", 0.8333, 0.0, 0.4595], ["C", 0.6667, 0.1667, 0.4595], ["C", 0.8333, 0.5, 0.4595], ["C", 0.0, 0.8333, 0.4595], ["C", 0.0, 0.3333, 0.4595], ["Si", 0.1667, 0.6667, 0.4196], ["Si", 0.3333, 0.0, 0.4196], ["Si", 0.1667, 0.1667, 0.4196], ["Si", 0.3333, 0.5, 0.4196], ["Si", 0.5, 0.8333, 0.4196], ["Si", 0.5, 0.3333, 0.4196], ["Si", 0.6667, 0.6667, 0.4196], ["Si", 0.8333, 0.0, 0.4196], ["Si", 0.6667, 0.1667, 0.4196], ["Si", 0.8333, 0.5, 0.4196], ["Si", 0.0, 0.8333, 0.4196], ["Si", 0.0, 0.3333, 0.4196], ["C", 1.0, 0.5, 0.4064], ["C", 0.1667, 0.8333, 0.4064], ["C", 0.0, 0.0, 0.4064], ["C", 0.1667, 0.3333, 0.4064], ["C", 0.3333, 0.6667, 0.4064], ["C", 0.3333, 0.1667, 0.4064], ["C", 0.5, 0.5, 0.4064], ["C", 0.6667, 0.8333, 0.4064], ["C", 0.5, 1.0, 0.4064], ["C", 0.6667, 0.3333, 0.4064], ["C", 0.8333, 0.6667, 0.4064], ["C", 0.8333, 0.1667, 0.4064], ["Si", 1.0, 0.5, 0.3664], ["Si", 0.1667, 0.8333, 0.3664], ["Si", 0.0, 0.0, 0.3664], ["Si", 0.1667, 0.3333, 0.3664], ["Si", 0.3333, 0.6667, 0.3664], ["Si", 0.3333, 0.1667, 0.3664], ["Si", 0.5, 0.5, 0.3664], ["Si", 0.6667, 0.8333, 0.3664], ["Si", 0.5, 1.0, 0.3664], ["Si", 0.6667, 0.3333, 0.3664], ["Si", 0.8333, 0.6667, 0.3664], ["Si", 0.8333, 0.1667, 0.3664], ["C", 0.1667, 0.6667, 0.3531], ["C", 0.3333, 0.0, 0.3531], ["C", 0.1667, 0.1667, 0.3531], ["C", 0.3333, 0.5, 0.3531], ["C", 0.5, 0.8333, 0.3531], ["C", 0.5, 0.3333, 0.3531], ["C", 0.6667, 0.6667, 0.3531], ["C", 0.8333, 0.0, 0.3531], ["C", 0.6667, 0.1667, 0.3531], ["C", 0.8333, 0.5, 0.3531], ["C", 0.0, 0.8333, 0.3531], ["C", 0.0, 0.3333, 0.3531], ["H", 0.1667, 0.6667, 0.3304], ["H", 0.3333, 0.0, 0.3304], ["H", 0.1667, 0.1667, 0.3304], ["H", 0.3333, 0.5, 0.3304], ["H", 0.5, 0.8333, 0.3304], ["H", 0.5, 0.3333, 0.3304], ["H", 0.6667, 0.6667, 0.3304], ["H", 0.8333, 0.0, 0.3304], ["H", 0.6667, 0.1667, 0.3304], ["H", 0.8333, 0.5, 0.3304], ["H", 0.0, 0.8333, 0.3304], ["H", 0.0, 0.3333, 0.3304], ["Si", 0.9955, 0.5016, 0.0032], ["Si", 0.1643, 0.8354, 0.9993], ["Si", 0.999, 0.9992, 0.9981], ["Si", 0.1648, 0.3348, 0.9974], ["Si", 0.3216, 0.6609, 0.0], ["Si", 0.3303, 0.1686, 0.9979], ["Si", 0.4959, 0.5009, 0.0017], ["Si", 0.6632, 0.8281, 0.0009], ["Si", 0.4952, 0.9977, 0.9997], ["Si", 0.667, 0.3318, 0.0017], ["Si", 0.8304, 0.6668, 0.0012], ["Si", 0.8293, 0.162, 0.9997], ["C", 0.1625, 0.6682, 0.0139], ["C", 0.3314, 0.0027, 0.0125], ["C", 0.1647, 0.1685, 0.0118], ["C", 0.3282, 0.499, 0.0135], ["C", 0.4939, 0.8283, 0.0125], ["C", 0.4983, 0.3326, 0.0121], ["C", 0.6643, 0.6649, 0.014], ["C", 0.8313, 0.9965, 0.013], ["C", 0.6637, 0.1649, 0.0135], ["C", 0.8294, 0.5, 0.0151], ["C", 0.9969, 0.8327, 0.0131], ["C", 0.9973, 0.3329, 0.0121], ["Si", 0.1664, 0.6676, 0.0535], ["Si", 0.333, 0.001, 0.0526], ["Si", 0.1663, 0.1671, 0.0522], ["Si", 0.3319, 0.4997, 0.0532], ["Si", 0.4984, 0.8319, 0.0529], ["Si", 0.4991, 0.3321, 0.053], ["Si", 0.6667, 0.6669, 0.0537], ["Si", 0.8335, 0.9992, 0.0529], ["Si", 0.666, 0.1663, 0.0532], ["Si", 0.8326, 0.5003, 0.0543], ["Si", 0.9995, 0.8334, 0.0529], ["Si", 0.9999, 0.3326, 0.0528], ["C", 0.1667, 0.5, 0.0664], ["C", 0.3333, 0.8333, 0.0664], ["C", 0.1667, 1.0, 0.0664], ["C", 0.3333, 0.3333, 0.0664], ["C", 0.5, 0.6667, 0.0664], ["C", 0.5, 0.1667, 0.0664], ["C", 0.6667, 0.5, 0.0664], ["C", 0.8333, 0.8333, 0.0664], ["C", 0.6667, 1.0, 0.0664], ["C", 0.8333, 0.3333, 0.0664], ["C", 0.0, 0.6667, 0.0664], ["C", 0.0, 0.1667, 0.0664], ["Si", 0.1667, 0.5, 0.1064], ["Si", 0.3333, 0.8333, 0.1064], ["Si", 0.1667, 1.0, 0.1064], ["Si", 0.3333, 0.3333, 0.1064], ["Si", 0.5, 0.6667, 0.1064], ["Si", 0.5, 0.1667, 0.1064], ["Si", 0.6667, 0.5, 0.1064], ["Si", 0.8333, 0.8333, 0.1064], ["Si", 0.6667, 1.0, 0.1064], ["Si", 0.8333, 0.3333, 0.1064], ["Si", 0.0, 0.6667, 0.1064], ["Si", 0.0, 0.1667, 0.1064], ["C", 0.1667, 0.6667, 0.1198], ["C", 0.3333, 0.0, 0.1198], ["C", 0.1667, 0.1667, 0.1198], ["C", 0.3333, 0.5, 0.1198], ["C", 0.5, 0.8333, 0.1198], ["C", 0.5, 0.3333, 0.1198], ["C", 0.6667, 0.6667, 0.1198], ["C", 0.8333, 0.0, 0.1198], ["C", 0.6667, 0.1667, 0.1198], ["C", 0.8333, 0.5, 0.1198], ["C", 0.0, 0.8333, 0.1198], ["C", 0.0, 0.3333, 0.1198], ["Si", 0.1667, 0.6667, 0.1597], ["Si", 0.3333, 0.0, 0.1597], ["Si", 0.1667, 0.1667, 0.1597], ["Si", 0.3333, 0.5, 0.1597], ["Si", 0.5, 0.8333, 0.1597], ["Si", 0.5, 0.3333, 0.1597], ["Si", 0.6667, 0.6667, 0.1597], ["Si", 0.8333, 0.0, 0.1597], ["Si", 0.6667, 0.1667, 0.1597], ["Si", 0.8333, 0.5, 0.1597], ["Si", 0.0, 0.8333, 0.1597], ["Si", 0.0, 0.3333, 0.1597], ["C", 1.0, 0.5, 0.1729], ["C", 0.1667, 0.8333, 0.1729], ["C", 0.0, 0.0, 0.1729], ["C", 0.1667, 0.3333, 0.1729], ["C", 0.3333, 0.6667, 0.1729], ["C", 0.3333, 0.1667, 0.1729], ["C", 0.5, 0.5, 0.1729], ["C", 0.6667, 0.8333, 0.1729], ["C", 0.5, 1.0, 0.1729], ["C", 0.6667, 0.3333, 0.1729], ["C", 0.8333, 0.6667, 0.1729], ["C", 0.8333, 0.1667, 0.1729], ["Si", 1.0, 0.5, 0.2129], ["Si", 0.1667, 0.8333, 0.2129], ["Si", 0.0, 0.0, 0.2129], ["Si", 0.1667, 0.3333, 0.2129], ["Si", 0.3333, 0.6667, 0.2129], ["Si", 0.3333, 0.1667, 0.2129], ["Si", 0.5, 0.5, 0.2129], ["Si", 0.6667, 0.8333, 0.2129], ["Si", 0.5, 1.0, 0.2129], ["Si", 0.6667, 0.3333, 0.2129], ["Si", 0.8333, 0.6667, 0.2129], ["Si", 0.8333, 0.1667, 0.2129], ["C", 0.1667, 0.6667, 0.2262], ["C", 0.3333, 0.0, 0.2262], ["C", 0.1667, 0.1667, 0.2262], ["C", 0.3333, 0.5, 0.2262], ["C", 0.5, 0.8333, 0.2262], ["C", 0.5, 0.3333, 0.2262], ["C", 0.6667, 0.6667, 0.2262], ["C", 0.8333, 0.0, 0.2262], ["C", 0.6667, 0.1667, 0.2262], ["C", 0.8333, 0.5, 0.2262], ["C", 0.0, 0.8333, 0.2262], ["C", 0.0, 0.3333, 0.2262], ["H", 0.1667, 0.6667, 0.2488], ["H", 0.3333, 0.0, 0.2488], ["H", 0.1667, 0.1667, 0.2488], ["H", 0.3333, 0.5, 0.2488], ["H", 0.5, 0.8333, 0.2488], ["H", 0.5, 0.3333, 0.2488], ["H", 0.6667, 0.6667, 0.2488], ["H", 0.8333, 0.0, 0.2488], ["H", 0.6667, 0.1667, 0.2488], ["H", 0.8333, 0.5, 0.2488], ["H", 0.0, 0.8333, 0.2488], ["H", 0.0, 0.3333, 0.2488], ["O", 0.0237, 0.439, 0.8027], ["P", 0.312, 0.9877, 0.6253], ["P", 0.4321, 0.566, 0.7943], ["O", 0.4846, 0.3298, 0.8668], ["P", 0.8522, 0.122, 0.6759], ["O", 0.453, 0.9849, 0.6152], ["O", 0.7508, 0.2397, 0.7401], ["O", 0.3597, 0.899, 0.9006], ["O", 0.4691, 0.5505, 0.8772], ["O", 0.1563, 0.2445, 0.8008], ["O", 0.1447, 0.3105, 0.6125], ["P", 0.9553, 0.6037, 0.6966], ["O", 0.0885, 0.7245, 0.8862], ["O", 0.4637, 0.1438, 0.7097], ["P", 0.3148, 0.0213, 0.8301], ["Ga", 0.1618, 0.9889, 0.9461], ["P", 0.948, 0.438, 0.9063], ["O", 0.5771, 0.423, 0.6582], ["O", 0.2892, 0.9465, 0.7443], ["P", 0.5604, 0.8013, 0.8354], ["O", 0.2442, 0.909, 0.8073], ["O", 0.8675, 0.27, 0.9162], ["O", 0.218, 0.6838, 0.6639], ["O", 0.3251, 0.1762, 0.9621], ["N", 0.3644, 0.4835, 0.6614], ["P", 0.659, 0.8322, 0.6498], ["O", 0.8445, 0.6501, 0.6141], ["O", 0.2706, 0.634, 0.9652], ["O", 0.6142, 0.2188, 0.9037], ["O", 0.063, 0.3992, 0.7522], ["O", 0.0886, 0.4896, 0.9216], ["O", 0.725, 0.5964, 0.8758], ["O", 0.4295, 0.4129, 0.8013], ["P", 0.6229, 0.0834, 0.8166], ["O", 0.0108, 0.9961, 0.9641], ["N", 0.7851, 0.9604, 0.6664], ["O", 0.1636, 0.9677, 0.9084], ["O", 0.2998, 0.2985, 0.9027], ["O", 0.182, 0.8431, 0.6129], ["O", 0.5111, 0.8209, 0.655], ["P", 0.7111, 0.1548, 0.9027], ["O", 0.756, 0.1405, 0.8718], ["O", 0.5387, 0.9874, 0.74], ["Ga", 0.1486, 0.3814, 0.8234], ["Ga", 0.6502, 0.6371, 0.9434], ["N", 0.6535, 0.6829, 0.6539], ["O", 0.7473, 0.2467, 0.8283], ["O", 0.7886, 0.2141, 0.6696], ["P", 0.3004, 0.2508, 0.795], ["O", 0.0153, 0.1942, 0.6565], ["N", 0.8117, 0.6368, 0.9638], ["O", 0.3492, 0.5397, 0.9247], ["P", 0.0515, 0.5017, 0.7731], ["O", 0.6595, 0.8151, 0.9654], ["O", 0.9933, 0.7751, 0.7644], ["P", 0.2162, 0.8714, 0.8921], ["N", 0.3145, 0.1278, 0.6162], ["N", 0.8598, 0.4183, 0.875], ["O", 0.8561, 0.4989, 0.9232], ["O", 0.4213, 0.7694, 0.8471], ["P", 0.8655, 0.6272, 0.756], ["O", 0.994, 0.3005, 0.8496], ["Ga", 0.7501, 0.4979, 0.6395], ["P", 0.2452, 0.8168, 0.6791], ["N", 0.6571, 0.9626, 0.8222], ["O", 0.8162, 0.1422, 0.966], ["O", 0.9722, 0.5127, 0.968], ["O", 0.2889, 0.9512, 0.6584], ["O", 0.2983, 0.5486, 0.8096], ["O", 0.1673, 0.843, 0.9654], ["O", 0.6147, 0.1238, 0.7852], ["P", 0.4176, 0.0091, 0.7245], ["O", 0.7087, 0.3484, 0.6144], ["O", 0.2495, 0.9714, 0.8588], ["O", 0.0964, 0.7704, 0.6941], ["O", 0.3126, 0.183, 0.7694], ["O", 0.4512, 0.6063, 0.7648], ["O", 0.3171, 0.1639, 0.8228], ["P", 0.6338, 0.6671, 0.8812], ["O", 0.5031, 0.4988, 0.6145], ["O", 0.5753, 0.4489, 0.9245], ["O", 0.0011, 0.4967, 0.7051], ["O", 0.0021, 0.0366, 0.6139], ["Ga", 0.644, 0.4059, 0.8916], ["O", 0.6825, 0.8637, 0.6151], ["P", 0.3713, 0.3732, 0.8747], ["O", 0.4942, 0.5114, 0.9672], ["Ga", 0.6565, 0.9802, 0.9525], ["O", 0.873, 0.1782, 0.6129], ["O", 0.8705, 0.6264, 0.7208], ["O", 0.5628, 0.6844, 0.8144], ["Ga", 0.3753, 0.3616, 0.9388], ["O", 0.3006, 0.6434, 0.6126], ["P", 0.8328, 0.5038, 0.9563], ["P", 0.5168, 0.5224, 0.6501], ["O", 0.775, 0.0326, 0.7625], ["O", 0.3647, 0.872, 0.7013], ["O", 0.6628, 0.7372, 0.9105], ["Ga", 0.181, 0.8302, 0.7724], ["O", 0.1774, 0.6568, 0.7702], ["O", 0.7039, 0.3552, 0.966], ["O", 0.927, 0.1589, 0.7053], ["O", 0.8839, 0.5744, 0.6686], ["Ga", 0.9318, 0.3131, 0.7233], ["P", 0.0086, 0.1773, 0.625], ["P", 0.6856, 0.0956, 0.7558], ["O", 0.7215, 0.587, 0.7653], ["Ga", 0.3501, 0.6364, 0.6494], ["O", 0.6673, 0.7912, 0.8598], ["P", 0.228, 0.5037, 0.9444], ["P", 0.8506, 0.2881, 0.8546], ["N", 0.1826, 0.3563, 0.9608], ["O", 0.9088, 0.5075, 0.7641], ["O", 0.5029, 0.9911, 0.9658], ["O", 0.485, 0.0723, 0.8313], ["O", 0.6647, 0.0096, 0.9148], ["O", 0.2593, 0.3511, 0.8536]]}, "definitions": "The barrier for holes is the channel's valence edge less the insulator's, and that for electrons is the insulator's conduction edge less the channel's. By our own rule, the glass's valence edge passes over one filled level for every 20 anions, which in oxides usually puts it 0.2 to 0.7 eV under the highest, and with nitrogen can put it further. Its conduction edge passes over up to as many empty levels that are spread over fewer than ten atoms.", "run_times": ["r²SCAN and HSE06 on the channel's crystal (8 atoms): 8 s on 16 vCPUs (Intel Xeon).", "melt, quench and vibrations of the glass with PET-MAD, 6 runs (115 atoms): 1,122 to 2,436 s each on 4 vCPUs (AMD EPYC, Intel Xeon).", "r²SCAN relaxation of the glass in the DFT code, 6 runs (115 atoms): 440 to 986 s each on 16 vCPUs (Intel Xeon).", "levels of the glass in the DFT code, once with HSE06 and twice with dielectric-dependent PBE0, 6 runs (115 atoms): 444 to 763 s each on 16 vCPUs (Intel Xeon).", "melt and quench of the insulator on the channel with PET-MAD, 10 runs (285 atoms): 775 to 1,311 s each on 16 vCPUs (AMD EPYC, Intel Xeon).", "r²SCAN relaxation of the stack in the DFT code, 10 runs (381 atoms): 299 to 1,140 s each on 16 vCPUs (Intel Xeon)."]}